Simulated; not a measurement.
{"title": "On bare monoclinic HfO₂(-111), In(CH₃)₃ converts the oxide: one Hf atom leaves with CH₃ ligands, and the rest of the reagent stays", "sort": "conversion", "process": "A model of a step in thermal atomic layer etching. Materials and reagents are varied systematically, so this pair needn't be a known or workable etch.", "surface": "bare monoclinic HfO₂(-111). The reacting atom is one of the top Hf atoms, chosen for its low coordination. It starts with 6 O as neighbours.", "notation": "Each energy is that of its equation's right side less the left, so it's negative where energy is released. What isn't in square brackets is a gas.", "series": [{"series": "On oxides, In(CH₃)₃ converts the oxide: a metal atom leaves with CH₃ ligands, and the rest of the reagent stays", "what_changes": "the surface", "here": "bare monoclinic HfO₂(-111)"}, {"series": "On bare monoclinic HfO₂(-111), a reagent converts the oxide: one Hf atom leaves with CH₃ ligands, and the rest of the reagent stays", "what_changes": "the reagent", "here": "In(CH₃)₃"}, {"series": "On bare monoclinic HfO₂(-111), M(CH₃)₃ converts the oxide: one Hf atom leaves with CH₃ ligands, and the rest of the reagent stays", "what_changes": "the central atom M", "here": "In"}], "method": {"slab": "The slab was cut from the bulk crystal, with 3 trilayers, of which the lowest is held. Its back is bare and relaxed. For this record DFT relaxed all but the 36 held atoms of the slab's 108 (Hf₃₆O₇₂), in a periodic cell of 11.87 by 12.09 Å at 114° (1.31 nm²) that is 27.5 Å high.", "dft": "Plane-wave PAW DFT in our DFT code, with a cutoff of 570 eV (around which the plane waves fade out), the Γ point alone, Gaussian smearing of 0.02 eV and a dipole correction. Each gas is one molecule in a box, at the same cutoff. Structures were converged on r²SCAN+rVV10's own forces, to 0.03 eV/Å unless a doubt says otherwise, by our optimiser, in which a learned potential only chooses the next point. Each energy is then a single point with a search for lower electronic states, magnetic ones included. The values in HSE06-D3(BJ), rev-vdW-DF2, RPBE and ωB97M-V are such single points on r²SCAN+rVV10's structures, and not those methods' own minima or saddles. RPBE has no dispersion term, so can put a state that dispersion binds, as it does a large adsorbed molecule, far too high.", "search": "Each changed surface was searched with the potential PET-MAD-S 1.6, learned from r²SCAN without spin, with D3(BJ) added, in 480 relaxations from random starts, short hot dynamics, ligands placed anew and hops of anions. Only forms in which every ligand is whole and bonded to some metal atom or the new centre, and no other metal atom has moved by over 1.6 Å, were counted. Those counts include a deeper search, from new starts and with more moves of anions, for the surface with 2 In in place of its Hf atom, and 2 CH₃ adsorbed. Molecules' shapes and spins were searched with the learned potential OrbMol-v2. DFT relaxed the lowest one or few of each, and its own lowest is given. A lower form may exist."}, "known_errors": ["This sort of step hasn't been checked against measurements on surfaces.", "A search with twice the effort and another seed led DFT to a form of one of the changed surfaces over 0.1 eV lower in 11 of 46 repeated cases (by up to 1.33 eV). Those repeats were made without any deeper search. On halides, slabs with 1.5 to 2.1 times the atoms changed 12 cases' energies by 0.076 eV on average (2.1% of their mean size), and by at most 0.22. VASP, on the same structures and where it found the same total moments, changed 26 cases' energies by 0.035 eV on average (1.3% of their mean size), and by at most 0.18. A finer k-mesh changed 24 cases' energies by 0.007 eV on average (0.2% of their mean size), and by at most 0.08.", "With two or more ligands on the atom, one search alone can miss a far lower form. ", "Molecules and crystals passed our check of the changes between like cases, against measured or tabulated enthalpies, which include the vibrations that these energies lack. r²SCAN+rVV10's mean errors, with their shares of the enthalpies' mean size, were 0.17 eV (5%) for 19 sublimations of halides, 0.10 eV (9%) for 13 gaseous dimers and adducts, 0.31 eV (33%) for 9 gas reactions that each exchange two to four F for Cl (half of it from InF₃ alone) and 0.33 eV (35%) for 4 reactions that form gaseous acetylacetonates. In the first two groups its values mostly lie above the enthalpies. On r²SCAN+rVV10's structures the four shares were 4, 8, 50 and 52% in HSE06-D3(BJ); 11, 10, 39 and 46% in rev-vdW-DF2; 43, 42, 41 and 53% in RPBE; 4, 5, 35 and 24% in ωB97M-V.", "Energies are electronic ones, extrapolated to no smearing, with no zero-point, thermal or entropy terms and no spin–orbit coupling. They hold for this slab and coverage, and the slab's size wasn't varied for this case.", "These are differences between minima. No barrier was calculated, nor any decomposition of the ligands, and each gas is the one written molecule, though some would condense or form larger ones.", "A conversion counts from the free reagent and the bare surface, so it includes the binding of all that stays. The merely adsorbed reagent may lie far lower, so a negative value doesn't show that the oxide is etched."], "values": [{"quantity": "energy of the conversion", "definition": "[the starting surface] + 2 In(CH₃)₃ → [the surface with 2 In in place of its Hf atom, and 2 CH₃ adsorbed] + Hf(CH₃)₄", "eV": {"r²SCAN+rVV10": 2.42, "HSE06-D3(BJ)": 2.61, "rev-vdW-DF2": 2.93, "RPBE": 3.75, "ωB97M-V": 2.73}, "agreement": "The 4 methods with dispersion agree on the sign, and span 0.51 eV, or 21% of r²SCAN+rVV10's value. RPBE, without dispersion, has the same sign as r²SCAN+rVV10."}], "states": {"about": "All of these are r²SCAN+rVV10's, unless a key names another method. An atom's number is its place in the cell, and a bonded neighbour is any atom within about 1.3 times the sum of the covalent radii. A slab's gap and edges are those of the whole thin slab at its k-points, surface states and underside included, so they aren't the material's own. Where a molecule has no bound empty level, its LUMO is a state of its box. The dipole is the whole cell's, and is positive where its positive end is on top. Numbers differ from state to state. Positions are those of the reacting atom, its ligands and their bonded neighbours, or of the atoms around a vacancy, with the vacuum along +z.", "each": [{"state": "the starting surface", "formula": "Hf₃₆O₇₂", "bonded_neighbours_Å": {"Hf99": "O106 1.97, O75 1.99, O96 2.11, O78 2.24, O102 2.26, O105 2.26"}, "bonds_that_tie_it_to_the_surface_Å": {"Hf99": [1.97, 1.99, 2.11, 2.24, 2.26, 2.26]}, "bader_charges_e": {"Hf99": 2.69}, "gap_eV": {"r²SCAN+rVV10": 4.56, "HSE06-D3(BJ)": 5.67}, "band_edges_from_the_vacuum_eV": {"r²SCAN+rVV10": {"highest_filled": -6.86, "lowest_empty": -2.3}, "HSE06-D3(BJ)": {"highest_filled": -7.54, "lowest_empty": -1.87}}, "dipole_e_Å": 0.0, "positions_Å": "O75 -0.26 2.71 12.28; O78 -3.05 3.57 12.62; O96 0.09 5.15 13.83; Hf99 -1.19 3.47 13.87; O102 -2.40 1.60 14.22; O105 -2.34 5.36 14.33; O106 0.33 2.60 14.77"}, {"state": "In(CH₃)₃", "formula": "InC₃H₉", "bonded_neighbours_Å": {"In1": "C2 2.17, C6 2.17, C10 2.17"}, "bader_charges_e": {"In1": 1.23, "C10": -0.38}}, {"state": "the surface with 2 In in place of its Hf atom, and 2 CH₃ adsorbed", "formula": "Hf₃₅In₂C₂H₆O₇₂", "other_starts_relaxed_by_dft_lie_higher_by_eV": [0.11, 0.11, 0.22, 0.33], "bonded_neighbours_Å": {"In108": "O75 2.09, O96 2.12, O105 2.15, O78 2.19, O104 2.20", "In109": "O105 2.14, O101 2.26, C114 2.16, C110 2.16"}, "bonds_that_tie_it_to_the_surface_Å": {"In108": [2.09, 2.12, 2.15, 2.19, 2.2], "In109": [2.14, 2.26]}, "ligands'_bonds_to_metal_atoms_Å": ["CH₃: C110–In109 2.16", "CH₃: C114–In109 2.16"], "bader_charges_e": {"In108": 1.96, "In109": 1.44, "C110": -0.39, "C114": -0.39, "sum over the ligands": -0.76}, "gap_eV": {"r²SCAN+rVV10": 4.3, "HSE06-D3(BJ)": 5.27}, "band_edges_from_the_vacuum_eV": {"r²SCAN+rVV10": {"highest_filled": -6.49, "lowest_empty": -2.18}, "HSE06-D3(BJ)": {"highest_filled": -7.1, "lowest_empty": -1.83}}, "dipole_e_Å": 0.27, "positions_Å": "O75 -0.17 2.69 12.25; O78 -3.06 3.55 12.67; O96 0.16 5.31 14.00; O101 -2.47 1.43 14.41; O104 -2.35 5.47 14.31; O105 0.29 2.52 14.84; In108 -1.18 3.68 13.79; In109 -1.11 1.64 16.20; C110 -0.70 -0.43 16.70; H111 -1.36 -1.15 16.23; H112 0.33 -0.69 16.46; H113 -0.84 -0.54 17.78; C114 -1.90 3.36 17.22; H115 -2.28 4.11 16.52; H116 -2.72 3.07 17.89; H117 -1.11 3.82 17.81"}, {"state": "Hf(CH₃)₄", "formula": "HfC₄H₁₂", "bonded_neighbours_Å": {"Hf1": "C10 2.19, C6 2.19, C14 2.19, C2 2.19"}, "bader_charges_e": {"Hf1": 2.28, "C2": -0.54, "C6": -0.54, "C10": -0.54, "C14": -0.54}, "homo_lumo_gap_eV": {"r²SCAN+rVV10": 5.08, "HSE06-D3(BJ)": 6.06}, "positions_Å": "Hf1 8.28 8.61 8.86; C2 7.05 6.81 9.03; H3 7.47 6.09 9.75; H4 6.03 7.04 9.38; H5 6.95 6.29 8.08; C6 7.37 9.99 7.41; H7 7.28 9.53 6.42; H8 6.37 10.30 7.72; H9 7.97 10.90 7.30; C10 8.41 9.60 10.82; H11 7.42 9.87 11.20; H12 8.87 8.95 11.57; H13 9.00 10.52 10.77; C14 10.29 8.07 8.19; H15 10.29 7.67 7.17; H16 10.97 8.93 8.20; H17 10.75 7.30 8.83"}]}, "run_times": ["r²SCAN+rVV10 relaxation in our DFT code, with the learned potential PET-MAD choosing the steps, 6 runs (108 to 117 atoms): 40 to 657 s each on 16 vCPUs (AMD EPYC, Intel Xeon).", "r²SCAN+rVV10 single point in our DFT code, with a search for lower electronic states, 6 runs (108 to 117 atoms): 88 to 356 s each on 16 vCPUs (AMD EPYC, Intel Xeon).", "search for low forms with the learned potential PET-MAD and D3(BJ), 3 runs (111 to 117 atoms): 1,664 to 3,787 s each on 16 vCPUs (AMD EPYC, Intel Xeon).", "search for low forms with the learned potential PET-MAD and D3(BJ), 2 runs (108 to 111 atoms): 1,807 to 2,414 s each on 32 vCPUs (AMD EPYC).", "rev-vdW-DF2 single point in our DFT code, with a search for lower electronic states, 2 runs (108 to 117 atoms): 42 to 78 s each on 16 vCPUs (AMD EPYC).", "RPBE single point in our DFT code, with a search for lower electronic states, 2 runs (108 to 117 atoms): 43 to 128 s each on 16 vCPUs (AMD EPYC, Intel Xeon).", "HSE06-D3(BJ) single point in our DFT code, with a search for lower electronic states (108 atoms): 19 s on one H200.", "ωB97M-V single point in our DFT code, with a search for lower electronic states (108 atoms): 45 s on one H200.", "search for a molecule's low forms with the learned potential OrbMol-v2, 2 runs (13 to 17 atoms): 16 to 46 s each on 8 vCPUs (AMD EPYC).", "r²SCAN+rVV10 relaxation of a molecule in our DFT code, with the learned potential OrbMol-v2 choosing the steps, 2 runs (13 to 17 atoms): 21 to 26 s each on 16 vCPUs (AMD EPYC).", "r²SCAN+rVV10 single point of a molecule in our DFT code, with a search for lower electronic states, 2 runs (13 to 17 atoms): 53 to 92 s each on 8 vCPUs (AMD EPYC).", "rev-vdW-DF2 single point of a molecule in our DFT code, with a search for lower electronic states, 2 runs (13 to 17 atoms): 32 to 53 s each on 8 vCPUs (AMD EPYC).", "RPBE single point of a molecule in our DFT code, with a search for lower electronic states, 2 runs (13 to 17 atoms): 19 to 34 s each on 8 vCPUs (AMD EPYC).", "HSE06-D3(BJ) single point of a molecule in our DFT code, with a search for lower electronic states (13 atoms): 15 s on one H200.", "ωB97M-V single point of a molecule in our DFT code, with a search for lower electronic states, 2 runs (13 to 17 atoms): 21 to 29 s each on one H200.", "HSE06-D3(BJ) single point in our DFT code, with a search for lower electronic states (117 atoms): 25 s on one H100.", "ωB97M-V single point in our DFT code, with a search for lower electronic states (117 atoms): 68 s on one H100.", "HSE06-D3(BJ) single point of a molecule in our DFT code, with a search for lower electronic states (17 atoms): 12 s on one H100."]}